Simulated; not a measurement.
{"formula": "Ca6Sn2Ge", "space_group": "P-62m", "property": "lattice thermal conductivity", "of": {"temperature_K": 600}, "method": {"name": "the phonons' Boltzmann equation with three-phonon, four-phonon and isotope scattering but none by electrons, and wave-like tunnelling between branches, on forces from r²SCAN", "program": "The DFT code, phono3py 4.13 and FourPhonon 1.3, with our own scripts for the force constants", "known_error": "In our test of r²SCAN near 300 K on 7 crystals with such strongly damped phonons, it was typically a factor of 1.4 from the measured value, and mostly too low. None of those was a metal or a magnet, or held hydrogen."}, "notes": ["Sn and Ge are ordered here on sites with like surroundings, over which a real sample may mix them at random. The conductivity is the ordered model's. Scattering by disorder is left out, so the disordered alloy's may be several times lower, above all where it mixes unlike masses.", "The conductivity is a mean over directions, for the perfect lattice as it is at 0 K, whether or not that survives to this temperature.", "The force constants were fitted to the forces in 100 randomly displaced supercells, without the long-range forces of Born charges, which need a gap.", "In r²SCAN the crystal has no gap, or one of under 0.1 eV. Heat that electrons carry, which is most of a good metal's, is left out, and so is their scattering of phonons. In our test, InAs, InSb and black phosphorus, whose calculated gaps are under 0.1 eV, came within 13% of their measured conductivities. Cu, TiC and θ-TaN came within 15% of the lattice's part in published calculations that have that scattering, but W was 4 times as high. Al was about 2 to 3.5 times as high as published even without it. TiN, HfN, TaC and NbC, which were checked for their high values, were 4 to 9 times as high as published lattice parts.", "The strongest bonds set the cubic forces' share, which says little of a loosely held atom.", "The carriers' medians are weighted by the heat that each mode carries, and that of the free path needn't be the product of the other two. These medians follow whichever modes still carry the heat, so more scattering can raise them.", "Branches are counted from the lowest at each wavevector.", "The phonons' mesh has 1,215 wavevectors, and a listed mode's share of the heat is that of all its equivalent wavevectors together. The modes nearest Γ also stand for the longer waves that the mesh misses, so their shares, and those of the lowest frequencies, depend on the mesh.", "Tunnelling between branches is in the conductivity, and is left out of the shares of the heat and of the medians.", "An element's sites are numbered in the order in which the structure lists them.", "The heat capacity and the diffusivity too are the vibrations' alone.", "The supercells' electrons are smeared by 0.2 eV, which weakens any anomaly that comes from the Fermi surface.", "Wavevectors q are in the reciprocal axes of the conventional cell.", "The values leave out spin–orbit coupling."], "caution": "Some of these results are doubtful; see the notes after them.", "values": {"conductivity_W_per_m_K": 0.75, "conductivity_by_axis_W_per_m_K": {"a": 0.72, "b": 0.72, "c": 0.79}, "isotopically_pure_conductivity_W_per_m_K": 0.75, "conductivity_in_100_nm_grains_W_per_m_K": 0.66, "conductivity_by_axis_within_one_100_nm_grain_W_per_m_K": {"a": 0.64, "b": 0.64, "c": 0.69}, "frequency_below_which_heat_is_carried_in_100_nm_grains_cm-1": {"50%": 47, "90%": 132}, "percent_of_heat_by_the_lowest_three_branches_in_100_nm_grains": 66, "lattice_thermal_diffusivity_mm2_per_s": 0.56, "isochoric_heat_capacity_MJ_per_m3_K": 1.33, "heat_carriers": {"median_free_path_nm": 8.3, "median_speed_km_per_s": 2.5, "median_lifetime_ps": 2.7, "percent_of_heat_capacity_that_carries_half_the_heat": 0.87}, "frequency_below_which_heat_is_carried_cm-1": {"50%": 43, "90%": 120}, "percent_of_heat_by_frequency_cm-1": {"0 to 20": 15, "20 to 40": 30, "40 to 60": 23, "60 to 80": 11, "80 to 100": 9, "100 to 120": 3, "120 to 140": 2, "140 to 160": 3, "over 160": 5}, "percent_of_heat_by_branch": {"1": 24, "2": 20, "3": 27, "4": 5, "5": 4, "6": 4, "7 to 27": 17}, "modes_that_carry_the_most_heat": [{"branch": 3, "at": "q = (1/9, 0, 0)", "equivalent_wavevectors": 6, "frequency_cm-1": 23, "speed_km_per_s": 4.4, "lifetime_ps": 14, "percent_of_heat": 6.5}, {"branch": 3, "at": "q = (1/9, 0, 1/15)", "equivalent_wavevectors": 12, "frequency_cm-1": 32, "speed_km_per_s": 4.4, "lifetime_ps": 5.7, "percent_of_heat": 4.4}, {"branch": 1, "at": "q = (1/9, 0, 1/15)", "equivalent_wavevectors": 12, "frequency_cm-1": 18, "speed_km_per_s": 2.5, "lifetime_ps": 16, "percent_of_heat": 4.1}, {"branch": 3, "at": "q = (0, 0, 1/15)", "equivalent_wavevectors": 2, "frequency_cm-1": 21, "speed_km_per_s": 4.3, "lifetime_ps": 27, "percent_of_heat": 3.9}, {"branch": 1, "at": "q = (1/9, 0, 0)", "equivalent_wavevectors": 6, "frequency_cm-1": 14, "speed_km_per_s": 2.7, "lifetime_ps": 20, "percent_of_heat": 3.3}, {"branch": 2, "at": "q = (1/9, 0, 1/15)", "equivalent_wavevectors": 12, "frequency_cm-1": 20, "speed_km_per_s": 2.8, "lifetime_ps": 8.4, "percent_of_heat": 2.7}, {"branch": 2, "at": "q = (1/9, 0, 0)", "equivalent_wavevectors": 6, "frequency_cm-1": 16, "speed_km_per_s": 3.0, "lifetime_ps": 11, "percent_of_heat": 2.4}, {"branch": 3, "at": "q = (1/9, 1/9, 0)", "equivalent_wavevectors": 6, "frequency_cm-1": 40, "speed_km_per_s": 4.3, "lifetime_ps": 5.7, "percent_of_heat": 1.9}], "heat_capacity_weighted_anharmonic_linewidth_percent_of_frequency": 5.6, "cubic_forces_at_classical_thermal_displacements_percent_of_harmonic": 26, "four_phonon_percent_of_heat_carrying_phonons_scattering": 14, "tunnelling_percent_of_conductivity": 24}, "structure": {"cell": {"a": 8.243, "c": 4.709}, "sites": [["Ca", "3f", 0.2473, 0, 0], ["Ca", "3g", 0.5864, 0, 0.5], ["Sn", "2c", "1/3", "2/3", 0], ["Ge", "1b", 0, 0, 0.5]], "relaxed_in": "r²SCAN", "starting_structure": "a calculated one from the Alexandria database"}, "ground_state": {"method": "r²SCAN", "program": "dft", "energy_above_hull_meV_per_atom": 34, "magnetic_order": "none"}, "notes_on_the_results": {"notes": ["The conductivity would be 14% higher without four-phonon scattering, and unchanged in the relaxation-time approximation.", "Our own correction for the longest sound waves, which phono3py's mesh samples poorly, gives 10% of the conductivity.", "The grains' walls are taken to scatter every phonon. The conductivity in grains includes 0.18 W/(m K) of tunnelling, which was calculated again with the walls' scattering added to the modes' widths. The values by axis within one grain include tunnelling.", "Tunnelling isn't calculated again for the mean values without four-phonon scattering and with one isotope of each element, but is held at 0.18 W/(m K).", "By the fitted force constants, the lowest optical mode at Γ is 61 cm⁻¹, moving the atoms mostly along c, with 100% of its kinetic energy on Sn; and the lowest mode of the waves that double the cell, at A, is 52 cm⁻¹, with 65% of its kinetic energy on Ca (34% on Ca2 and 31% on Ca1) and 35% on Ge. A mode can be low because its atoms are heavy, so these shares needn't show which atom is held most loosely.", "At 600 K its phonons are strongly damped. Heat then also shifts their frequencies, which is left out, and can change the value by a third or more.", "A separate calculation of its harmonic spectrum, by frozen waves, found no imaginary mode at its own wavevectors.", "The remaining notes are on the crystal's structure and ground state.", "In r²SCAN, a gap as narrow as this crystal's is often half the real one, or less."]}, "run_times": {"this_property": ["Drawing of randomly displaced supercells: 3 s on 4 vCPUs (AMD EPYC).", "r²SCAN single point, 104 runs: from 13 s (27 atoms, 18 k-points) to 70 s (45 atoms, 36 k-points) on 16 vCPUs (AMD EPYC), summing to 49 min.", "phono3py and FourPhonon, phonon Boltzmann transport with three-phonon scattering and randomly sampled four-phonon processes, after a fit of force constants to given forces (9 atoms, 1,215 three-phonon q-points): 4.2 min on 16 vCPUs (AMD EPYC).", "Together these used 14 vCPU-hours."]}}